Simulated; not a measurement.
{"formula": "BaTiO3", "space_group": "C222_1", "property": "surface energy and band edges", "of": {"face": "(1 1 0)", "termination": "BaO (out of Ba2Ti2O2), with 2 O at 0.97 Å, BaTi2O (out of Ba2Ti2O2) at 1.69 Å and 4 O at 2.54 Å beneath it as cut"}, "method": {"name": "r²SCAN on a slab, with HSE06 for the band edges that are marked so", "program": "dft", "known_error": "In our tests on ten faces, ionisation energies were on average 0.4 eV off in HSE06 and 0.8 in r²SCAN, and up to 1.1 and 1.7 too low (MgO), and seven faces' affinities 0.3 and 0.4 eV off on average, and up to 0.9 and 1.2; the surface energy is untested."}, "notes": ["The cut isn't flat, but goes round some atoms.", "The cut breaks 29.9 Ba–O (2.80 to 2.99 Å) and 5.0 Ti–O (2.08 to 2.12 Å) bonds per nm², for the two new faces together.", "The slab is bare and stoichiometric. A learned potential (PET-OMat) chose its cut and starting positions, from which r²SCAN relaxed it, with its middle held. A reconstruction may have been missed.", "The remaining notes are on the crystal's structure and ground state.", "The crystal lies 6 meV per atom above another structure of this formula, a measured one (COD 9016624) in space group R3m.", "A real form can lie above another if it is made at high pressure or temperature. DFT can also misrank two forms, as r²SCAN puts rutile above anatase, and hcp Co above bcc.", "The gap in r²SCAN is typically 20 to 30% too narrow, by our tests."], "values": {"surface_energy_J_per_m2": 1.0, "ionisation_energy_eV": 4.37, "electron_affinity_eV": 1.86, "ionisation_energy_hse06_eV": 5.08, "electron_affinity_hse06_eV": 1.48, "gap_at_face_eV": 2.51, "tensile_surface_stress_averaged_over_directions_N_per_m": 0.8, "outer_atoms_move_out_from_slab_middle_A": {"O": -0.07, "Ba": -0.18}}, "measured": ["Measured on BaTiO3 (phase not stated): electron affinity 3.82 eV (conduction band minimum relative to vacuum).", "Measured on BaTiO3 (P4mm): electron affinity 3.82 eV."], "structure": {"cell": {"a": 5.764, "b": 9.914, "c": 13.987}, "sites": [["Ba", "4b", 0, 0.0009, 0.25], ["Ba", "8c", 0.0146, 0.3343, 0.0966], ["Ti", "4a", 0.0271, 0, 0], ["Ti", "8c", 0.0237, 0.3314, 0.8461], ["O", "4b", 0, 0.5208, 0.25], ["O", "8c", 0.0004, 0.1644, 0.9196], ["O", "8c", 0.2244, 0.2557, 0.7532], ["O", "8c", 0.2473, 0.0822, 0.0806], ["O", "8c", 0.2489, 0.0844, 0.4191]], "relaxed_in": "r²SCAN", "starting_structure": "a calculated one from the Materials Project", "slab": {"atoms": 150, "thickness_A": 24.9, "surface_cell": {"a": 5.73, "b": 13.99, "gamma": 90.0}}}, "ground_state": {"method": "r²SCAN", "program": "dft", "energy_above_hull_meV_per_atom": 6, "magnetic_order": "none"}, "run_times": {"this_property": ["The learned potential PET-OMat, first guess at the structure, which DFT may not use (30 atoms): 9 s on 4 vCPUs (Intel Xeon).", "The learned potential PET-OMat, screening and relaxations of candidate slabs, 3 runs (at most 128 atoms): from 2.2 min (1 face) to 8.5 min (12 faces) on 16 vCPUs, summing to 13 min.", "r²SCAN relaxation in a fixed cell, 6 runs (cell with vacuum): from 21 s (30 atoms, 9 k-points, 8 steps) to 3.3 min (150 atoms, 6 k-points, 8 steps) on 16 vCPUs (AMD EPYC), summing to 8.3 min.", "r²SCAN single point, 9 runs (cell with vacuum): from 14 s (30 atoms, 16 k-points) to 2.4 min (150 atoms, 8 k-points) on 16 vCPUs (AMD EPYC), summing to 7.9 min.", "r²SCAN single point, 4 runs (30 atoms): from 19 s (32 k-points) to 44 s (40 k-points) on 4 vCPUs (AMD EPYC), summing to 2.1 min.", "r²SCAN single point with band energies, 3 runs (cell with vacuum): from 84 s (60 atoms, 16 k-points, bands at 38 k-points) to 3.0 min (150 atoms, 8 k-points, bands at 18 k-points) on 16 vCPUs (AMD EPYC), summing to 7.4 min.", "r²SCAN single point with band energies (30 atoms, 32 k-points, bands at 1 k-point): 27 s on 4 vCPUs (AMD EPYC).", "HSE06 single point (30 atoms, 32 k-points): 43 s on 16 vCPUs (AMD EPYC).", "HSE06 single point, 3 runs (cell with vacuum): from 37 s (30 atoms, 9 k-points) to 2.6 min (90 atoms, 3 k-points) on 16 vCPUs (AMD EPYC), summing to 5.2 min.", "Together these used 11 vCPU-hours.", "These runs were for 3 cuts of its faces together."]}}